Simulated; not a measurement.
{"formula": "SbO2", "space_group": "Pna2_1", "property": "spontaneous polarisation and its reversal", "method": {"name": "r²SCAN, by the Berry phase along a path from a relaxed non-polar structure, at 0 K", "program": "The DFT code, with our own scripts for that structure, the path, the branch and the barrier", "known_error": "In our tests on 22 ferroelectric phases, the polarisation at 0 K was typically 28% from the one measured at finite temperature and usually too high, by half or more in all five with barriers under 5 meV per atom. At worst it was 6.6 times the measured one in SrBi₂Ta₂O₉ and 3.5 times in Sn₂P₂S₆, or 1.9 and 2.3 times other published values, which we took up only after seeing those misses. No measurement tests the barrier or the field."}, "notes": ["The polarisation is the change from the reference, a non-polar structure halfway to the reversed crystal, on the one branch that the Berry phase follows over 7 points of a path from there to the crystal, which are interpolated and not relaxed. It is the charge that this route carries, and one that moves other atoms, or turns whole molecules, can give another size or the opposite sign.", "The reference was relaxed with its symmetry held, and is given with its own axes, origin and order of sites.", "The reference is the top of the path. Another route could be easier.", "The ideal field comes from the path's steepest slope of the energy against the polarisation, with the whole crystal turning over at once. Real crystals switch at far lower fields, by moving the walls between domains, if they don't break down first.", "Of six far references that were found, DFT was given only the two that a learned potential, PET-OMat, chose after relaxing each itself. No value here is the potential's.", "References were sought only in the crystal's primitive cell. An antipolar order that needs a larger cell wasn't tried, and could lie far lower, even below the crystal.", "The values leave out spin–orbit coupling.", "The remaining notes are on the crystal's structure and ground state.", "The gap in r²SCAN is typically 20 to 30% too narrow, by our tests."], "caution": "Some of these results are doubtful; see the notes after them.", "values": {"spontaneous_polarisation_μC_per_cm2": 5.8, "switching_barrier_upper_bound_meV_per_atom": 3.1, "polar_well_depth_upper_bound_meV_per_atom": 3.1, "ideal_switching_field_upper_bound_MV_per_cm": 10.4, "its_components_along_the_axes_μC_per_cm2": {"c": -5.8}, "quanta_between_branches_μC_per_cm2": {"c": 60.7}, "shifts_along_the_polarisation_Å": {"Sb1": -0.01, "Sb2": 0.01, "O1": 0.04, "O2": -0.02, "O3": -0.03, "O4": 0.01}, "reference_band_gap_eV": 2.63, "reference_energy_above_the_crystal_meV_per_atom": 3.1, "reference_structure": {"space_group": "Pnna", "cell": {"a": 5.504, "b": 11.864, "c": 4.84}, "sites": [["Sb", "4c", 0.25, 0, 0.2117], ["Sb", "4d", 0.6163, 0.25, 0.25], ["O", "8e", 0.0803, 0.0952, 0.9197], ["O", "8e", 0.139, 0.6906, 0.0029]]}}, "structure": {"cell": {"a": 5.458, "b": 4.839, "c": 11.852}, "sites": [["Sb", "4a", 0.0228, 0.0378, 0], ["Sb", "4a", 0.1303, 0.5011, 0.2485], ["O", "4a", 0.0772, 0.8011, 0.8051], ["O", "4a", 0.1502, 0.6658, 0.4064], ["O", "4a", 0.1537, 0.2976, 0.6925], ["O", "4a", 0.1811, 0.34, 0.0942]], "relaxed_in": "r²SCAN", "starting_structure": "a measured one from the Crystallography Open Database"}, "ground_state": {"method": "r²SCAN", "program": "dft", "energy_above_hull_meV_per_atom": 0, "magnetic_order": "none"}, "notes_on_the_results": {"notes": ["The shifts of the crystal's sites run from the reference to the crystal, and are measured from the mean of the O atoms. The largest shift in any direction is 0.34 Å, of O.", "The path has a gap at every point that was calculated.", "The search went on to far references, which take a large shear, or a shift of over 1.2 Å for some atom or 0.56 Å as a root mean square. Their paths' values are printed only for comparison, since a real crystal may well not switch by so long a route.", "A far one, in space group C222_1, lies 169 meV per atom above the crystal. Its unrelaxed path's barrier is 169 meV per atom, and it carries 5.8 μC/cm².", "A far one, in space group Pnma, lies 44.7 meV per atom above the crystal. Its unrelaxed path's barrier is 895 meV per atom, and it carries 5.8 μC/cm²."]}, "run_times": {"this_property": ["r²SCAN relaxation, 4 runs (24 atoms): from 7 s (30 k-points, 2 steps) to 31 s (32 k-points, 11 steps) on 16 vCPUs (AMD EPYC), summing to 76 s.", "r²SCAN single point, 2 runs (24 atoms, 120 k-points): 23 to 28 s each on 4 vCPUs (AMD EPYC).", "r²SCAN single point (24 atoms, 144 k-points): 14 s on 16 vCPUs (AMD EPYC).", "r²SCAN single point with band energies, 3 runs (24 atoms): from 12 s (30 k-points, bands at 56 k-points) to 14 s (32 k-points, bands at 70 k-points) on 16 vCPUs (AMD EPYC), summing to 39 s.", "r²SCAN single point with band energies, 3 runs (24 atoms): from 13 s (30 k-points, bands at 4 k-points) to 17 s (32 k-points, bands at 14 k-points) on 4 vCPUs (AMD EPYC), summing to 44 s.", "r²SCAN single point with Berry-phase polarisation, 20 runs (24 atoms): from 17 s (75 k-points) to 29 s (108 k-points) on 4 vCPUs (AMD EPYC), summing to 7.5 min.", "r²SCAN single point with Berry-phase polarisation, 9 runs (24 atoms, 108 k-points): 13 to 18 s each on 16 vCPUs (AMD EPYC), summing to 2.3 min.", "The learned potential PET-OMat, screening of polarisation-switching paths (24 atoms, 6 paths): 57 s on 4 vCPUs (AMD EPYC).", "Together these used 1.8 vCPU-hours."]}}